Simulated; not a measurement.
{"formula": "Pd7Ag", "space_group": "Fm-3m", "property": "magnetic moments under pressure", "method": {"name": "r²SCAN, from cells of slightly less and more volume with the shape and atoms relaxed, at 0 K", "program": "dft", "known_error": "In our tests of r²SCAN on three strongly magnetic metals, the net moment's fall with pressure was within 12% of the measured one in two of them, but three times too small in YFe₂, and in 29 crystals whose d ln m/d ln V was 1 or more, another meta-GGA found no magnetic order in half, and typically differed by a factor of two in the rest."}, "caution": "The crystal's structure or ground state is in some doubt; see the notes after the results.", "values": {"log_moment_slope_with_log_volume": 2.53, "hydrostatic_bulk_modulus_GPa": 169}, "structure": {"cell": {"a": 7.868}, "sites": [["Pd", "4a", 0, 0, 0], ["Pd", "24d", 0, 0.25, 0.25], ["Ag", "4b", 0.5, 0.5, 0.5]], "relaxed_in": "r²SCAN", "starting_structure": "a calculated one from the Alexandria database"}, "ground_state": {"method": "r²SCAN", "program": "dft", "energy_above_hull_meV_per_atom": 3, "magnetic_order": "ferromagnetic"}, "notes_on_the_results": {"notes": ["With 2% less and more volume (steps of 0.02 in ln V), and the shape and atoms relaxed, in the same magnetic order, the pressure changes by +3.57 and −3.20 GPa, which is a bulk modulus of 169 GPa.", "The integral of the spin density's size, which is 0.28 μB per atom, changes by −5.68% when squeezed and by +4.45% when stretched, so d ln m/d ln V is 2.53. The net moment changes by −0.105 and +0.080 μB per formula unit.", "The remaining notes are on the crystal's structure and ground state.", "DFT often gives a metal weak moments that the real one lacks, so this one's may not be real."]}, "run_times": {"this_property": ["r²SCAN relaxation in a fixed cell, 3 runs (8 atoms, 9×9×9 k-mesh, spin-polarised, 1 step): 8 s each on 16 vCPUs (AMD EPYC), summing to 24 s."]}}